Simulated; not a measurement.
{"formula": "Na6Ge2S7", "space_group": "C2/c", "property": "effective masses", "method": {"name": "r²SCAN without spin–orbit coupling or phonons, as the bare bands' conductivity masses, averaged over each edge's carriers at 300 K", "program": "The DFT code and BoltzTraP2 26.3.1", "known_error": "We have no test on bands as narrow as its holes', whose masses depend strongly on the functional, and whose real carriers often hop as small polarons, while in our tests the electrons' masses of 12 semiconductors were 8% off HSE06's."}, "notes": ["A carrier's mass is the harmonic mean over directions.", "The distance to the next band is the least at one k-point, among the states within 0.1 eV of the edge.", "Coordinates of k are in the reciprocal axes of the conventional cell.", "The remaining notes are on the crystal's structure and ground state.", "The gap in r²SCAN is typically 20 to 30% too narrow, by our tests."], "values": {"electron_mass_mₑ": 0.5, "electron_masses_by_direction_mₑ": {"at 7° from the normal to the bc plane": 0.48, "along b": 0.49, "at 7° from c": 0.53}, "electron_density_of_states_mass_mₑ": 0.46, "effective_density_of_conduction_states_at_300_K_per_cm3": 7.9e+18, "conduction_bottom_at": "Γ", "distance_to_the_next_conduction_band_eV": 0.31, "hole_mass_mₑ": 6.1, "hole_masses_by_direction_mₑ": {"at 17° from [10−1]": 3.2, "at 11° from [101]": 8.7, "along b": 15}, "hole_density_of_states_mass_mₑ": 8.4, "effective_density_of_valence_states_at_300_K_per_cm3": 6.2e+20, "valence_top_at": "near k = (0, 0.55, 0)", "distance_to_the_next_valence_band_eV": 0.0}, "structure": {"cell": {"a": 9.084, "b": 10.458, "c": 15.064, "beta": 105}, "sites": [["Na", "4a", 0, 0, 0], ["Na", "4e", 0, 0.078, 0.25], ["Na", "8f", 0.1156, 0.3541, 0.5743], ["Na", "8f", 0.2287, 0.222, 0.8616], ["Ge", "8f", 0.1569, 0.4183, 0.3612], ["S", "4e", 0, 0.5379, 0.25], ["S", "8f", 0.0519, 0.2423, 0.3947], ["S", "8f", 0.1318, 0.1248, 0.679], ["S", "8f", 0.1969, 0.4372, 0.9727]], "relaxed_in": "r²SCAN", "starting_structure": "a measured one from the Crystallography Open Database"}, "ground_state": {"method": "r²SCAN", "program": "dft", "energy_above_hull_meV_per_atom": 0, "magnetic_order": "none"}, "notes_on_the_results": {"notes": ["The valence band comes within 0.02 eV of its top at Γ too."]}, "run_times": {"this_property": ["r²SCAN single point with band energies, 6 runs (30 atoms, 18 k-points): from 17 s (bands at 24 k-points) to 82 s (bands at 320 k-points) on 16 vCPUs (AMD EPYC), summing to 5.1 min.", "r²SCAN single point with band energies (30 atoms, 18 k-points, bands at 1 k-point): 35 s on 4 vCPUs (AMD EPYC).", "BoltzTraP2, band interpolation and Boltzmann transport (30 atoms, 12 bands, 518 irreducible k-points): 11 s on 4 vCPUs (Intel Xeon).", "Together these used 85 vCPU-minutes."]}}